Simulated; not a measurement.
{"formula": "C15H18F2O4", "space_group": "P2_1", "property": "refractive index and optical absorption", "method": {"name": "r²SCAN+rVV10 by independent particles, moved to HSE06's gap, without excitons, local fields, phonons or spin–orbit coupling", "program": "dft", "known_error": "In our tests on three crystals of molecules or rare-gas atoms the refractive index was 6 to 9% too high, partly because their relaxed cells are denser than the measured ones."}, "notes": ["Local fields, which are strong in a molecule or a molecular ion, would lower the index most along its bonds, and can halve the birefringence, though they hardly changed a carbonate's.", "The onsets rest on HSE06's gap, which is too narrow in such crystals, and leave out excitons, which lower a real edge and so take back much of that error, or reverse it. In our two tests, that gap lay 0.3 and 0.4 eV above the measured edge of absorption.", "The remaining notes are on the crystal's structure and ground state.", "In a crystal of molecules, the gap in r²SCAN+rVV10 was typically 35 to 45% narrower than by G₀W₀ in our tests."], "structure": {"cell": {"a": 10.237, "b": 6.523, "c": 10.789, "beta": 112.77}, "sites": [["C", "2a", 0.0197, 0, 0.338], ["C", "2a", 0.0873, 0.8143, 0.425], ["C", "2a", 0.1018, 0.77, 0.0042], ["C", "2a", 0.1185, 0.1849, 0.3838], ["C", "2a", 0.1929, 0.0007, 0.8688], ["C", "2a", 0.1997, 0.813, 0.9337], ["C", "2a", 0.2402, 0.7816, 0.4412], ["C", "2a", 0.2587, 0.8886, 0.2165], ["C", "2a", 0.2659, 0.7155, 0.316], ["C", "2a", 0.2733, 0.1367, 0.4131], ["C", "2a", 0.2859, 0.0429, 0.8066], ["C", "2a", 0.302, 0.6701, 0.9365], ["C", "2a", 0.308, 0.094, 0.2882], ["C", "2a", 0.3877, 0.8987, 0.8093], ["C", "2a", 0.3958, 0.7126, 0.8747], ["H", "2a", -0.004, 0.9665, 0.2325], ["H", "2a", -0.0093, 0.7893, 0.9382], ["H", "2a", 0.0257, 0.6748, 0.3853], ["H", "2a", 0.0813, 0.5374, 0.6547], ["H", "2a", 0.0824, 0.3106, 0.3115], ["H", "2a", 0.0907, 0.838, 0.5266], ["H", "2a", 0.1205, 0.2418, 0.4798], ["H", "2a", 0.1152, 0.1142, 0.8692], ["H", "2a", 0.1154, 0.6113, 0.0407], ["H", "2a", 0.1866, 0.6001, 0.2609], ["H", "2a", 0.2804, 0.1885, 0.7559], ["H", "2a", 0.2877, 0.6637, 0.5172], ["H", "2a", 0.309, 0.5251, 0.9883], ["H", "2a", 0.3363, 0.8505, 0.173], ["H", "2a", 0.4034, 0.5017, 0.4029], ["H", "2a", 0.4499, 0.2473, 0.5433], ["H", "2a", 0.4597, 0.9329, 0.7605], ["H", "2a", 0.4757, 0.6008, 0.8786], ["O", "2a", 0.1232, 0.9098, 0.1136], ["O", "2a", 0.3214, 0.9628, 0.4971], ["O", "2a", 0.3549, 0.3013, 0.4843], ["O", "2a", 0.4038, 0.6298, 0.355], ["F", "2a", 0.2616, 0.2525, 0.1987], ["F", "2a", 0.4533, 0.0946, 0.3324]], "relaxed_in": "r²SCAN+rVV10", "starting_structure": "a measured one from the Crystallography Open Database"}, "values": {"refractive_index_at_long_wavelengths": 1.63, "electronic_permittivity": 2.67, "refractive_index_at_589_nm": 1.66, "refractive_index_at_589_nm_by_polarisation": {"at 43° from c": 1.59, "along b": 1.67, "at 20° from a": 1.7}, "birefringence_at_long_wavelengths": 0.1, "birefringence_at_589_nm": 0.114, "abbe_number": 42, "onset_of_direct_absorption_at_1_per_μm_eV": 5.7, "onset_above_band_gap_eV": 0.06, "onset_of_direct_absorption_at_10_per_μm_eV": 5.8, "direct_absorption_at_589_nm_per_μm": 0, "efficiency_of_an_ideal_solar_cell_0.5_μm_thick_by_direct_absorption_percent": 0.0}, "ground_state": {"method": "r²SCAN+rVV10", "program": "dft", "energy_above_hull_meV_per_atom": 209, "magnetic_order": "none"}, "notes_on_the_results": {"notes": ["Every transition is moved up by 1.00 eV, which makes the least direct gap 5.67 eV, as in HSE06. The band gap in HSE06 is 5.64 eV, and without phonons nothing is absorbed between the two.", "The transition across r²SCAN+rVV10's least direct gap, at Γ, is weak: its Kane energy 2|p|²/m is 0.11 eV, as a mean over polarisations. The first transition at that point whose mean Kane energy is 1 eV or more lies 0.16 eV higher.", "Some polarisation reaches 1 per μm at 5.67 eV, and at 5.81 eV all of them do, a spread of 0.14 eV. The first polarisation lies along b and the last at 48° from c, 90° apart.", "Up to 13 eV, the mean ε₂, smoothed by 0.1 eV, has a peak of 4.5 at 6.3 eV.", "The remaining notes are on the crystal's structure and ground state.", "Its volume ends 5% smaller than in the measured structure from which it began. The calculation leaves out thermal and zero-point expansion."]}, "run_times": {"this_property": ["HSE06 single point with band energies (78 atoms, 12 k-points, bands at 6 k-points): 39 s on 32 vCPUs (Intel Xeon).", "r²SCAN+rVV10 single point with independent-particle optics (78 atoms, 32 k-points, 16-point k-mesh for the optics, 288 bands, k·p interpolation between the k-points): 90 s on 16 vCPUs (Intel Xeon).", "r²SCAN+rVV10 single point with independent-particle optics (78 atoms, 32 k-points, 1 k-point for the optics, 120 empty bands): 71 s on 16 vCPUs (Intel Xeon).", "Together these used 64 vCPU-minutes."]}}